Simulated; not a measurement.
{"formula": "Ni5RhTe12", "space_group": "C2/m", "property": "relaxed structure and formation energy", "method": {"name": "r²SCAN+rVV10", "program": "dft", "known_error": "On layered crystals in our tests, it missed measured formation enthalpies by 0.08 eV per atom and volumes by 1.9% on average. Its competing phases and elements may have used any of our builds. Put on one zero, their energies agreed within 0.13 meV per atom in nine of ten, but about one magnetic run in fifty ended in another state."}, "notes": ["A learned potential took the relaxation's first steps, and DFT finished it. No distortion of lower symmetry was looked for, except any that an order of spins or orbitals brings, so the crystal may be unstable against one.", "The values with spin–orbit coupling rest on a further run, with no atom moved. All the others leave it out.", "The hull is built from a list of measured and predicted phases of these elements, in the same method. Most of those were relaxed by a learned potential and then loosely by DFT, which in a few left the potential's cell as it was.", "In our tests the cohesive energies of 22 transition metals missed by 0.4 eV per atom on average, and a compound carries its elements' errors in proportion.", "The states at the Fermi level are averaged over about 0.1 eV.", "A label such as Ni1 counts that element's sites, in the structure's order.", "The formation energy is relative to ferromagnetic fcc Ni, fcc Rh and trigonal Te.", "Our list of phases has no other structure of this formula, so none was compared."], "structure": {"cell": {"a": 6.643, "b": 11.524, "c": 11.374, "beta": 101.39}, "sites": [["Ni", "2a", 0, 0, 0], ["Ni", "4g", 0, 0.333, 0], ["Ni", "4h", 0, 0.1668, 0.5], ["Rh", "2d", 0, 0.5, 0.5], ["Te", "4i", 0.1166, 0, 0.3816], ["Te", "4i", 0.295, 0, 0.8838], ["Te", "8j", 0.1309, 0.3284, 0.3813], ["Te", "8j", 0.2066, 0.1664, 0.1178]], "relaxed_in": "r²SCAN+rVV10", "before_relaxation": {"source": "a calculated one from the Alexandria database", "space_group": "C2/m", "cell": {"a": 6.722, "b": 11.677, "c": 11.365, "beta": 102.28}, "sites": [["Ni", "2a", 0, 0, 0], ["Ni", "4g", 0, 0.3331, 0], ["Ni", "4h", 0, 0.1668, 0.5], ["Rh", "2d", 0, 0.5, 0.5], ["Te", "4i", 0.1137, 0, 0.3813], ["Te", "4i", 0.2925, 0, 0.8833], ["Te", "8j", 0.1267, 0.3285, 0.3806], ["Te", "8j", 0.2087, 0.1666, 0.1182]]}}, "values": {"formation_energy_eV_per_atom": -0.274, "energy_above_hull_meV_per_atom": 10, "cohesive_energy_eV_per_atom": 3.63, "band_gap_eV": 0.0, "states_at_fermi_level_per_eV_per_atom": 0.46, "unenhanced_sommerfeld_coefficient_mJ_per_K2_per_mol_of_atoms": 1.08, "density_g_per_cm3": 7.5, "volume_Å3_per_atom": 23.71, "magnetic_order": "none", "formation_energy_with_spin_orbit_eV_per_atom": -0.274, "band_gap_with_spin_orbit_eV": 0.0, "states_at_fermi_level_with_spin_orbit_per_eV_per_atom": 0.45, "dimensions_of_bonding": 2, "is_polar": false, "nearest_neighbours_Å": {"Ni–Te": 2.55, "Rh–Te": 2.64}, "neighbours": {"Ni1, Ni2 and Ni3": "6 Te at 2.55 to 2.58 Å [NiTe₆ octahedron, angles 82 to 97°]", "Rh": "6 Te at 2.64 Å [RhTe₆ octahedron, angles 83 to 97°]", "Te1 and Te3": "2 Ni at 2.55 to 2.56 Å and 1 Rh at 2.64 Å", "Te2 and Te4": "3 Ni at 2.57 to 2.58 Å"}, "shortest_distances_of_other_pairs_Å": {"Ni–Ni": 3.83, "Ni–Rh": 3.84}, "lowest_mixture_of_other_formulas": [{"formula": "NiTe2", "space_group": "P-3m1", "share_of_atoms": 0.5, "formation_energy_eV_per_atom": -0.245, "structure_is_from": "the Materials Project"}, {"formula": "Ni2RhTe6", "space_group": "P-31m", "share_of_atoms": 0.5, "formation_energy_eV_per_atom": -0.323, "structure_is_from": "Alexandria"}], "energy_above_that_mixture_meV_per_atom": 10}, "notes_on_the_results": {"notes": ["Through their 6 Te, Ni1 and Ni2 each share edges with 6 Ni. Through its 6 Te, Ni3 shares edges with 3 Ni and 3 Rh. Through its 6 Te, Rh shares edges with 6 Ni.", "The strongest bonds, judged by their lengths, form layers, and the shortest contact between those is Te–Te at 3.65 Å.", "The relaxed crystal is itself among the listed phases, one from Alexandria.", "No lower state came from starting with parallel or opposed spins. The first, coarse run had moments, which died in the relaxation."]}, "run_times": {"relaxation_and_ground_state": ["The learned potential PET-OMat, first guess at the structure, which DFT may not use (18 atoms): 14 s on 4 vCPUs (AMD EPYC).", "r²SCAN+rVV10 single point, 12 runs: from 6 s (18 atoms, 90 k-points, light settings) to 87 s (36 atoms, 48 k-points, spin-polarised, light settings) on 16 vCPUs, summing to 4.6 min.", "r²SCAN+rVV10 relaxation, 3 runs (18 atoms): from 31 s (245 k-points, 5 steps) to 60 s (96 k-points, spin-polarised, 7 steps) on 16 vCPUs, summing to 2.2 min.", "r²SCAN+rVV10 single point with band energies (18 atoms, 120 k-points, bands at 159 k-points): 36 s on 16 vCPUs (Intel Xeon).", "r²SCAN+rVV10 single point with density of states (18 atoms, 54 k-points, 432-point k-mesh for the density of states): 19 s on 16 vCPUs (AMD EPYC).", "r²SCAN+rVV10+SOC single point with density of states (18 atoms, 54 k-points, 432-point k-mesh for the density of states): 61 s on 16 vCPUs (AMD EPYC).", "Together these used 2.4 vCPU-hours."]}}